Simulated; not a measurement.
{"formula": "Pd5Ag", "space_group": "Cmmm", "property": "electric field gradients and quadrupole couplings", "method": {"name": "r²SCAN", "program": "our DFT code", "known_error": "In our tests on 74 crystals, none a known magnet or with a U, 83 quadrupole couplings lay typically 10% from the measured ones, but small ones can be far off, and in four salts with nearly degenerate d orbitals Fe's Mössbauer splittings were mostly 1.6 to 3 times too large."}, "notes": ["The gradients are for atoms at rest. Vzz is the tensor's principal value of largest size. A coupling is the size of eQVzz/h, for the isotope's tabulated quadrupole moment Q (Stone, IAEA, INDC(NDS)-0833, 2021). A site's number counts its element's sites in the structure's order.", "The gradients are those of the magnetic state, whose order, uneven filling of the orbitals or slight distortion can give a site a gradient or an asymmetry that the structure's symmetry forbids. Where it makes a site's atoms differ, the largest is given. An NQR line leaves out the hyperfine field of that order, which would split it."], "caution": "Some of these results are doubtful; see the notes after them.", "values": {"sites": {"Pd1": {"Vzz_1e21_V_per_m2": 3.29, "asymmetry": 0.32, "Vzz_axis": "along b", "isotope": "105Pd", "quadrupole_coupling_size_MHz": 52.5, "highest_NQR_line_MHz": 15.4}, "Pd2": {"Vzz_1e21_V_per_m2": 1.79, "asymmetry": 0.49, "Vzz_axis": "along a", "isotope": "105Pd", "quadrupole_coupling_size_MHz": 28.6, "highest_NQR_line_MHz": 8.24}, "Pd3": {"Vzz_1e21_V_per_m2": 2.44, "asymmetry": 0.47, "Vzz_axis": "along c", "isotope": "105Pd", "quadrupole_coupling_size_MHz": 38.9, "highest_NQR_line_MHz": 11.2}, "Ag": {"Vzz_1e21_V_per_m2": -0.56, "asymmetry": 0.51}}}, "structure": {"cell": {"a": 3.937, "b": 11.882, "c": 3.923}, "sites": [["Pd", "2a", 0, 0, 0], ["Pd", "4i", 0, 0.3315, 0], ["Pd", "4j", 0, 0.167, 0.5], ["Ag", "2c", 0.5, 0, 0.5]], "relaxed_in": "r²SCAN", "starting_structure": "a calculated one from the Alexandria database"}, "ground_state": {"method": "r²SCAN", "program": "our DFT code", "energy_above_hull_meV_per_atom": 11, "magnetic_order": "ferromagnetic", "kind_of_order_is_decided_in_this_method": false}, "notes_on_the_results": {"notes": ["By Löwdin's projections, Pd1's d orbitals hold 9.35 electrons, and dxy + dx²−y² − (dxz + dyz)/2 − dz² is +0.11, with z along the axis of Vzz; Pd2's d orbitals hold 9.32 electrons, and dxy + dx²−y² − (dxz + dyz)/2 − dz² is +0.06, with z along the axis of Vzz; Pd3's d orbitals hold 9.34 electrons, and dxy + dx²−y² − (dxz + dyz)/2 − dz² is +0.07, with z along the axis of Vzz. These counts move charge from anions to cations, so they compare only between sites with like neighbours, and to about 0.03 electron. A positive imbalance makes Vzz more positive, but uneven p orbitals, which aren't counted, often outweigh it.", "The gradient at Pd1, Pd2 and Pd3 is what is left of large parts that cancel. In our repeats of gradients over 0.3 × 10²¹ V/m² that passed our other checks, our DFT code's and VASP's sizes differed by over a quarter at 3 of 36 sites of Pd and 12 of 55 of Pt.", "At Ag, a coarser mesh of k-points may change the gradient by up to a quarter, or by 0.04 × 10²¹ V/m² where it is small.", "The remaining notes are on the crystal's structure and ground state.", "The magnetic order is undecided, since the lowest states are too close to rank with confidence. DFT often gives a metal weak moments that the real one lacks, so this one's may not be real."]}, "run_times": {"this_property": ["Our DFT code, r²SCAN single point with electric field gradients, 2 runs (6 atoms, spin-polarised): 33 s (2,112 k-points) and 70 s (4,200 k-points) on 16 vCPUs (AMD EPYC).", "Our DFT code, r²SCAN single point (6 atoms, 972 k-points, spin-polarised): 78 s on 4 vCPUs (AMD EPYC).", "Together these used 33 vCPU-minutes."]}}